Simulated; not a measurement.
{"formula": "CuGeO3", "space_group": "Pmma", "property": "vacancy", "of": {"defect": "Ge vacancy", "charge": 0}, "method": {"name": "r²SCAN+rVV10 supercell, relaxed in a fixed cell", "program": "our DFT code", "known_error": "In 25 pure metals the vacancy's energy was 0.3 eV from the measured one on average and up to 1.1 eV off, and five vacancies other than O's in compounds with a gap were 0.2 to 1.1 eV too low; no alloy or metallic compound was checked, and of magnetic compounds only two oxides, whose O vacancies were 0.3 and 0.9 eV too high."}, "notes": ["It is in an antiferromagnetic supercell of 160 atoms that repeats every 12.7 Å.", "In the compound the chemical potential of Ge is at most its element's, and wherever it is lower, the vacancy costs less by as much.", "Only the neutral defect was calculated, though in a crystal with a gap a charged one may cost less.", "The remaining notes are on the crystal's structure and ground state.", "Without a U, the gap in r²SCAN+rVV10 of a compound with moments on an open d shell can be several times too narrow.", "r²SCAN+rVV10 can choose the wrong magnetic order, or give one to a crystal that really has none."], "caution": "Some of these results are doubtful; see the notes after them.", "structure": {"cell": {"a": 8.23, "b": 2.947, "c": 4.819}, "sites": [["Cu", "2a", 0, 0, 0], ["Ge", "2f", 0.25, 0.5, 0.4337], ["O", "2e", 0.25, 0, 0.6403], ["O", "4j", 0.0776, 0.5, 0.2222]], "relaxed_in": "r²SCAN+rVV10", "starting_structure": "a calculated one from the Materials Project"}, "values": {"formation_energy_with_its_atom_put_in_its_element_eV": 7.92, "the_same_with_no_atom_moved_eV": 10.67, "element_as": "Ge (space group Fd-3m)", "change_of_net_moment_muB": 2.0}, "ground_state": {"method": "r²SCAN+rVV10", "program": "our DFT code", "energy_above_hull_meV_per_atom": 61, "magnetic_order": "antiferromagnetic"}, "notes_on_the_results": {"notes": ["Relaxing moves the nearest atoms: 4 O by between 0.22 Å inwards and 0.43 Å outwards. The distances that shorten by 0.4 Å or more, to under 3.6 Å, are 2 Cu–O from 2.69 to 2.03 Å, 1 O–O from 2.84 to 1.38 Å, 2 Cu–O from 2.69 to 2.20 Å, 2 Cu–Ge from 3.72 to 3.21 Å, 2 Cu–Cu from 4.11 to 3.60 Å, 4 Cu–O from 3.92 to 3.01 Å and 14 more, which may include new bonds.", "The crystal's gap in r²SCAN+rVV10 is 1.65 eV, and the vacancy leaves 2.0 empty states in it, about 0.3 eV above the valence band, and 4.0 empty states in it, about 1.3 eV above the valence band. Further empty levels lie down to about 0.1 eV under the conduction band, and its filled levels lie up to about 0.3 eV above the valence band.", "Many real oxides, nitrides and halides trap a hole on one or two anions beside a cation's vacancy, and a functional without exact exchange tends to spread it. So such a vacancy's empty levels may lie much deeper in the gap, and nothing here shows that it is a shallow acceptor.", "A learned potential (PET-OMat) gave DFT its first guess, and found no other low minimum by pushing the atoms around this vacancy. Seven further starting structures for DFT had a new bond or two between the vacancy's anions, or one anion moved into the empty site. Those gave no clearly lower form. Also relaxed: the same site from the undistorted crystal, 0.51 eV higher (its largest move is O's 0.49 Å, its shortest new contact is Cu–O at 2.04 Å and its highest filled level lies about 0.3 eV above the valence band); the same site from a starting structure with bonded anions, 0.59 eV higher (its largest move is O's 0.49 Å, its shortest new contact is Cu–O at 2.05 Å and its highest filled level lies about 0.3 eV above the valence band); the same site from a starting structure with bonded anions, 1.67 eV higher (its largest move is O's 0.99 Å, its shortest new contact is O–O at 1.49 Å and its highest filled level lies about 0.4 eV above the valence band); the same site from a starting structure with an anion in the empty site, 2.08 eV higher; the same site from a starting structure with bonded anions, 2.69 eV higher.", "The remaining notes are on the crystal's structure and ground state.", "The crystal's relaxation began in space group Pbam with 80 atoms in the primitive cell, and ended within 0.03 Å of the higher symmetry of space group Pmma.", "An estimate puts this formula's other structure higher. It rests on a stored DFT result in VASP's r²SCAN+rVV10, shifted by a fit to the scale of our DFT code's r²SCAN+rVV10. Only the shift depends on a structure that a learned potential relaxed."]}, "run_times": {"this_property": ["Choice of a supercell: 1 s on 16 vCPUs (AMD EPYC).", "The learned potential PET-OMat, relaxations of a supercell with a vacancy (159 atoms, 1 defect position): 2.3 min on 16 vCPUs (Intel Xeon).", "Our DFT code, r²SCAN+rVV10 relaxation in a fixed cell, 10 runs (4 k-points, spin-polarised): from 2.0 min (160 atoms, 5 steps) to 15 min (159 atoms, 10 steps) on 16 vCPUs, summing to 80 min.", "Our DFT code, r²SCAN+rVV10 single point, 12 runs (spin-polarised): from 22 s (80 atoms, 8 k-points) to 13 min (159 atoms, 4 k-points) on 16 vCPUs (Intel Xeon), summing to 42 min.", "Together these used 33 vCPU-hours.", "Its runs, timed or not, include those on the perfect crystal, but not any shared ones behind its element's energy."]}}